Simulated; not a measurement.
{"title": "First ligand exchange, on AlN(10-10), with one OH on each top Al and one H on each top N: MoO₂Cl₂ binds at O–H and loses Cl as HCl", "sort": "first ligand exchange", "process": "Steps of this sort occur in a precursor's half-cycle of atomic layer deposition. These molecules and this surface are one of many combinations that were calculated for comparison, and need not be a working process.", "equation": "O–H* + MoO₂Cl₂ → O–MoO₂Cl* + HCl", "notation": "A star marks what is bound to the surface.", "surface": "AlN(10-10), with one OH on each top Al and one H on each top N", "molecules": ["MoO₂Cl₂, dichlorodioxomolybdenum", "HCl, hydrogen chloride"], "series": [{"series": "on several surfaces: MoO₂Cl₂ binds at X–H and loses Cl as HCl", "what_changes": "the surface", "here": "AlN(10-10), with one OH on each top Al and one H on each top N"}], "method": {"slab": "The slab was cut from the bulk crystal, with 4 bilayers and the same ending on its back. That and the lowest 2 bilayers are held. The best arrangements from annealing with the learned potential PET-MAD-S were at most 0.01 eV lower in DFT. The cell has r²SCAN+rVV10's own lattice constants. For this record DFT relaxed all but the 66 held atoms of the slab's 132 (Al₄₈N₄₈H₂₄O₁₂), in a periodic cell of 10.56 by 9.95 Å at 118° (0.93 nm²) that is 30 Å high.", "dft": "Plane-wave PAW DFT in our DFT code, with a cutoff of 540 eV (around which the plane waves fade out), the Γ point alone, Gaussian smearing of 0.01 eV and a dipole correction. Each gas is one molecule in a box, at the same cutoff. Structures were converged on r²SCAN+rVV10's own forces, to 0.03 eV/Å unless a doubt says otherwise, by our optimiser, in which a learned potential only chooses the next point. Each energy is then a single point with a search for lower electronic states, magnetic ones included. The values in HSE06-D3(BJ), rev-vdW-DF2, RPBE and ωB97M-V are such single points on r²SCAN+rVV10's structures, and not those methods' own minima or saddles. RPBE has no dispersion term, so can put a state that dispersion binds, as it does a large adsorbed molecule, far too high.", "search": "Paths were searched with the potential PET-MAD (PET-MAD-S 1.6, learned from r²SCAN without spin), with D3(BJ) added. From 8 choices of reacting atoms it relaxed 224 poses with the bonds half made, tried to climb from 34 of them to saddles, and drove the bonds from 20 other starts, and found 9 paths, repeats included. The choices were of these sorts: at an OH bonded to one Al, with that group's own hydrogen; at an OH bonded to one Al, with the proton of a neighbour, an OH bonded to one Al; at an OH bonded to one Al, with that group's own hydrogen, from a start that also touches an OH bonded to one Al. A second learned potential made 183 further searches for saddles and relaxed 200 poses of the adsorbed gas. 8 of the lowest paths were then tried in DFT. The record gives one that runs downhill from the gas if there is one, and otherwise the lowest, preferring those without side reactions. Each saddle has a negative curvature in DFT, and was followed down on both sides. A lower path, or another reaction altogether, may exist. Any barrier between the gas and the path's start wasn't searched for in DFT.", "zero_point_terms": "They are harmonic, from the vibrations of 8 atoms at and around the reacting bonds, with all the others held. Each is for r²SCAN+rVV10's own states, and needn't suit a method whose value is between others.", "warnings": "The optimiser's points go through the program's interface for dynamics, which can warn of a trajectory's energy whenever the search jumps to an unrelated structure. A real change of electronic state at a given structure shows against its single point, and is then listed as a doubt."}, "known_errors": ["This sort of step missed our check against measurements. Against 4 measured apparent activation energies, of silanes with silica's OH and of water with Al–CH₃, with zero-point terms added, r²SCAN+rVV10 was off by 0.27 eV on average (31% of their mean size), and too low in 2. On the same structures the error was 0.26 eV (30%) in HSE06-D3(BJ), 0.28 eV (33%) in rev-vdW-DF2, 0.48 eV (56%) in RPBE. Of 5 differences over 0.3 eV between those cases, r²SCAN+rVV10 had the right sign in 3, and was off by 0.45 eV (55%) on average. One reference was measured in supercritical CO₂, and one is our slope through two measured rates. No barrier of a metal precursor, or on a nitride, was checked. As a rough test of energies, one molecule's ligand exchanges in r²SCAN+rVV10 released this share of a whole cycle's measured heat, which includes the film's condensation: 72% for Al₂O₃.", "In 97 random steps of this kind, searched with one potential, a second search with twice the tries found a path more than 0.1 eV lower, or one with no barrier, in 16, where barriers averaged 0.9 eV. Three slower ones hadn't ended, and neither search can find a mechanism that wasn't among its routes.", "On our structures, mostly of non-metals, VASP's single points repeated 133 of r²SCAN+rVV10's barriers to 0.008 eV on average (1% of their mean size), and 159 reaction energies to 0.012 eV (1%). A finer k-mesh moved such values by under 0.01 eV on average (under 1%), and by 0.17 eV at most.", "Energies are electronic ones, extrapolated to no smearing, with no zero-point, thermal or entropy terms and no spin–orbit coupling. They hold for this slab and coverage, and the slab's size wasn't varied for this case."], "reacting_bonds": {"site_and_mechanism": "at an OH bonded to one Al, with that group's own hydrogen", "bonds_to_form": ["H98–Cl136", "Mo133–O97"], "bonds_to_break": ["O97–H98"], "bonds_free_to_break_or_stay": ["Mo133–Cl136"]}, "outcome": "One saddle was found on the path. The path's largest rise is from the adsorbed complex to the products apart.", "values": [{"quantity": "barrier", "definition": "The energy of the saddle less that of the adsorbed complex. The path itself starts 0.25 eV above the latter, and no barrier between those two was calculated.", "eV": {"r²SCAN+rVV10": 0.96, "HSE06-D3(BJ)": 1.01, "rev-vdW-DF2": 0.89, "RPBE": 0.79, "ωB97M-V": 1.19}, "agreement": "The slab's 4 methods with dispersion span 0.30 eV, or 31% of r²SCAN+rVV10's value.", "zero_point_term_to_add_eV": {"r²SCAN+rVV10": -0.15}}, {"quantity": "saddle's energy from the gas", "definition": "The energy of the saddle less that of the reactants apart. It's negative where the saddle lies below the gas's level.", "eV": {"r²SCAN+rVV10": -0.63, "HSE06-D3(BJ)": -0.72, "rev-vdW-DF2": -0.39, "RPBE": 0.83, "ωB97M-V": -0.53}, "agreement": "The slab's 4 methods with dispersion agree on the sign, and span 0.33 eV, or 52% of r²SCAN+rVV10's value. RPBE, without dispersion, has the opposite sign to r²SCAN+rVV10.", "zero_point_term_to_add_eV": {"r²SCAN+rVV10": -0.11}}, {"quantity": "reverse barrier", "definition": "The energy of the saddle less that of the path's end.", "eV": {"r²SCAN+rVV10": 0.15, "HSE06-D3(BJ)": 0.19, "rev-vdW-DF2": 0.19, "RPBE": 0.35, "ωB97M-V": 0.25}, "agreement": "The slab's 4 methods with dispersion span 0.10 eV, or 67% of r²SCAN+rVV10's value.", "zero_point_term_to_add_eV": {"r²SCAN+rVV10": -0.04}}, {"quantity": "largest rise", "definition": "Each method's own largest rise from one state to a later one, between the reactants and the products, among the states that it calculated. In r²SCAN+rVV10 it's from the adsorbed complex to the products apart.", "eV": {"r²SCAN+rVV10": 1.12, "HSE06-D3(BJ)": 1.12, "rev-vdW-DF2": 0.95, "RPBE": 0.83, "ωB97M-V": 1.22}, "agreement": "The slab's 4 methods with dispersion span 0.27 eV, or 24% of r²SCAN+rVV10's value.", "zero_point_term_to_add_eV": {"r²SCAN+rVV10": -0.15}}, {"quantity": "adsorption energy", "definition": "The energy of the adsorbed complex less that of the reactants apart. It's negative where the gas binds, before it reacts. Only places near the reacting sites were searched.", "eV": {"r²SCAN+rVV10": -1.59, "HSE06-D3(BJ)": -1.73, "rev-vdW-DF2": -1.28, "RPBE": 0.04, "ωB97M-V": -1.72}, "agreement": "The slab's 4 methods with dispersion agree on the sign, and span 0.45 eV, or 28% of r²SCAN+rVV10's value. RPBE, without dispersion, has the opposite sign to r²SCAN+rVV10.", "zero_point_term_to_add_eV": {"r²SCAN+rVV10": 0.04}}, {"quantity": "reaction energy", "definition": "The energy of the products apart less that of the reactants apart. It's negative where the step releases energy. The surface after was relaxed from this path's end, and may not be in its lowest form.", "eV": {"r²SCAN+rVV10": -0.47, "HSE06-D3(BJ)": -0.61, "rev-vdW-DF2": -0.33, "RPBE": 0.31, "ωB97M-V": -0.51}, "agreement": "The slab's 4 methods with dispersion agree on the sign, and span 0.28 eV, or 60% of r²SCAN+rVV10's value. RPBE, without dispersion, has the opposite sign to r²SCAN+rVV10.", "zero_point_term_to_add_eV": {"r²SCAN+rVV10": -0.11}}, {"quantity": "reaction energy to the lowest product found", "definition": "The same equation's energy, to the lowest product of a separate search over sites and conformers, which a learned potential proposed and DFT relaxed. No path to that product was calculated. This case's series take this value. Its route or site, before it relaxed: at an OH bonded to one Al, with that group's own hydrogen. In it O97 is bonded to Al85 and Mo133; Mo133 is bonded to O135, O134, O97, Cl137 and O101.", "eV": {"r²SCAN+rVV10": -0.52, "HSE06-D3(BJ)": -0.68, "rev-vdW-DF2": -0.39, "RPBE": 0.22, "ωB97M-V": -0.57}, "agreement": "The slab's 4 methods with dispersion agree on the sign, and span 0.29 eV, or 56% of r²SCAN+rVV10's value. RPBE, without dispersion, has the opposite sign to r²SCAN+rVV10."}, {"quantity": "reaction energy before anything leaves", "definition": "The energy of the path's end less that of the reactants apart.", "eV": {"r²SCAN+rVV10": -0.78, "HSE06-D3(BJ)": -0.91, "rev-vdW-DF2": -0.57, "RPBE": 0.48, "ωB97M-V": -0.78}, "agreement": "The slab's 4 methods with dispersion agree on the sign, and span 0.34 eV, or 44% of r²SCAN+rVV10's value. RPBE, without dispersion, has the opposite sign to r²SCAN+rVV10.", "zero_point_term_to_add_eV": {"r²SCAN+rVV10": -0.07}}, {"quantity": "desorption energy of what leaves", "definition": "The energy of the products apart less that of the path's end. It includes the surface's relaxation afterwards, and no barrier to it was searched for.", "eV": {"r²SCAN+rVV10": 0.32, "HSE06-D3(BJ)": 0.3, "rev-vdW-DF2": 0.25, "RPBE": -0.17, "ωB97M-V": 0.28}, "agreement": "The slab's 4 methods with dispersion agree on the sign, and span 0.07 eV, or 22% of r²SCAN+rVV10's value. RPBE, without dispersion, has the opposite sign to r²SCAN+rVV10.", "zero_point_term_to_add_eV": {"r²SCAN+rVV10": -0.04}}], "rate_constants": {"about": "log₁₀ of rates in s⁻¹ over one saddle at one site, by harmonic transition-state theory. Each takes its method's energies, and r²SCAN+rVV10's quantum vibrations of the atoms that the zero-point terms cover, with those under 50 cm⁻¹ raised to that. The spread is that of the methods with dispersion. It isn't the whole error, since tunnelling, other paths, anharmonic motion and the other atoms' entropy are left out. None is given where a barrier is too low for the theory, or from a molecule that the method binds by under 3kT. They haven't been checked against measurements, and aren't rates of growth or etching.", "tables": [{"of": "From the gas over the saddle. It's for a free site and an ideal gas at 1 Torr, and holds while adsorbed molecules mostly desorb again. None is given where they would mostly fill the site. The products lie above this saddle, so the whole step can be far slower.", "rates": [{"celsius": 300, "log10_per_second": {"r²SCAN+rVV10": null, "HSE06-D3(BJ)": null, "rev-vdW-DF2": 4.2, "RPBE": -6.5, "ωB97M-V": null}}, {"celsius": 400, "log10_per_second": {"r²SCAN+rVV10": null, "HSE06-D3(BJ)": null, "rev-vdW-DF2": 3.6, "RPBE": -5.5, "ωB97M-V": null}}]}, {"of": "From the adsorbed complex over the saddle. The molecule can desorb instead, so this doesn't rank gases by how readily they react. The products lie above this saddle, so the whole step can be far slower.", "rates": [{"celsius": 100, "log10_per_second": {"r²SCAN+rVV10": 2.1, "HSE06-D3(BJ)": 1.4, "rev-vdW-DF2": 3.0, "RPBE": null, "ωB97M-V": -1.0}, "spread_in_decades": 4.0}, {"celsius": 200, "log10_per_second": {"r²SCAN+rVV10": 4.5, "HSE06-D3(BJ)": 3.9, "rev-vdW-DF2": 5.2, "RPBE": null, "ωB97M-V": 2.0}, "spread_in_decades": 3.2}, {"celsius": 300, "log10_per_second": {"r²SCAN+rVV10": 6.0, "HSE06-D3(BJ)": 5.5, "rev-vdW-DF2": 6.6, "RPBE": null, "ωB97M-V": 3.9}, "spread_in_decades": 2.7}, {"celsius": 400, "log10_per_second": {"r²SCAN+rVV10": 7.1, "HSE06-D3(BJ)": 6.6, "rev-vdW-DF2": 7.6, "RPBE": null, "ωB97M-V": 5.3}, "spread_in_decades": 2.3}]}, {"of": "Backwards from the path's end over the saddle. The molecule can desorb instead, so this doesn't rank gases by how readily they react.", "rates": [{"celsius": 100, "log10_per_second": {"r²SCAN+rVV10": 10.6, "HSE06-D3(BJ)": 10.0, "rev-vdW-DF2": 10.1, "RPBE": null, "ωB97M-V": 9.2}, "spread_in_decades": 1.4}, {"celsius": 200, "log10_per_second": {"r²SCAN+rVV10": 10.8, "HSE06-D3(BJ)": 10.4, "rev-vdW-DF2": 10.4, "RPBE": null, "ωB97M-V": 9.8}, "spread_in_decades": 1.0}, {"celsius": 300, "log10_per_second": {"r²SCAN+rVV10": 11.0, "HSE06-D3(BJ)": 10.6, "rev-vdW-DF2": 10.7, "RPBE": null, "ωB97M-V": 10.1}, "spread_in_decades": 0.9}, {"celsius": 400, "log10_per_second": {"r²SCAN+rVV10": 11.1, "HSE06-D3(BJ)": 10.8, "rev-vdW-DF2": 10.8, "RPBE": null, "ωB97M-V": 10.4}, "spread_in_decades": 0.7}]}]}, "states": {"about": "All of these are r²SCAN+rVV10's, unless a key names another method. An atom's number is its place in the cell, and a bonded neighbour is any atom within about 1.3 times the sum of the covalent radii, which at a saddle can be a mere contact. Energies count from the surface before the step, with any arriving gas far away. An imaginary wavenumber is from DFT's curvature along a direction that the optimiser's model gave, so its size is a lower limit. Stiff vibrations are the harmonic ones above 1300 cm⁻¹, of the atoms around the reacting bonds alone. A slab's gap and edges are those of the whole thin slab at its k-points, surface states and underside included, so they aren't the material's own. Where a molecule has no bound empty level, its LUMO is a state of its box. The dipole is the whole cell's, and is positive where its positive end is on top.", "in_order": [{"state": "the surface before the step", "is": "a minimum", "lengths_Å": {"O97–H98": 0.96}, "stiff_vibrations_per_cm": [3788], "bonded_neighbours_Å": {"O97": "H98 0.96, Al85 1.73", "H98": "O97 0.96"}, "bader_charges_e": {"O97": -1.45, "H98": 0.6}, "gap_eV": {"r²SCAN+rVV10": 5.09, "HSE06-D3(BJ)": 5.85}, "band_edges_from_the_vacuum_eV": {"r²SCAN+rVV10": {"highest_filled": -6.92, "lowest_empty": -1.84}, "HSE06-D3(BJ)": {"highest_filled": -7.52, "lowest_empty": -1.67}}, "dipole_e_Å": 0.0}, {"state": "the arriving gas", "is": "a molecule of MoO₂Cl₂", "lengths_Å": {"Mo133–Cl136": 2.25}, "bonded_neighbours_Å": {"Mo133": "O134 1.68, O135 1.68, Cl137 2.25, Cl136 2.25", "Cl136": "Mo133 2.25"}, "bader_charges_e": {"Mo133": 2.46, "Cl136": -0.48}, "homo_lumo_gap_eV": {"r²SCAN+rVV10": 4.18, "HSE06-D3(BJ)": 5.28}}, {"state": "the adsorbed complex", "is": "a minimum off the path, the lowest that was found with the gas whole, which may lie at another site", "energy_eV": -1.59, "lengths_Å": {"Mo133–Cl136": 2.36, "Mo133–O107": 2.32, "Mo133–O97": 2.32}, "stiff_vibrations_per_cm": [3555], "bonded_neighbours_Å": {"O97": "H98 0.98, Al85 1.76, Mo133 2.32", "O107": "H108 0.98, Al90 1.76, Mo133 2.32", "Mo133": "O134 1.68, O135 1.68, O107 2.32, O97 2.32, Cl136 2.36, Cl137 2.42", "Cl136": "Mo133 2.36"}, "bader_charges_e": {"O97": -1.45, "O107": -1.45, "Mo133": 2.59, "Cl136": -0.58, "sum over the atoms from the gas": -0.12}, "gap_eV": {"r²SCAN+rVV10": 3.61, "HSE06-D3(BJ)": 4.63}, "dipole_e_Å": -0.62, "other_bonds_since_the_reactants": "O107–Mo133 formed"}, {"state": "the path's start", "is": "a minimum", "energy_eV": -1.34, "lengths_Å": {"H98–Cl136": 3.4, "Mo133–O97": 2.21, "O97–H98": 0.98, "Mo133–Cl136": 2.46}, "other_bonds_since_the_reactants": "O107–Mo133 formed"}, {"state": "the saddle", "is": "a saddle", "energy_eV": -0.63, "lengths_Å": {"H98–Cl136": 1.45, "Mo133–O97": 1.96, "O97–H98": 1.34, "Mo133–Cl136": 3.09}, "angles_deg": {"O97–H98–Cl136": 160, "Mo133–Cl136–H98": 48, "H98–O97–Mo133": 89, "Cl136–Mo133–O97": 61}, "imaginary_wavenumber_per_cm": 363, "stiff_vibrations_per_cm": [1307], "bonded_neighbours_Å": {"O97": "Al85 1.77, Mo133 1.96", "H98": "Cl136 1.45", "Mo133": "O134 1.68, O135 1.71, O97 1.96, O107 2.29, Cl137 2.31", "Cl136": "H98 1.45"}, "bader_charges_e": {"O97": -1.36, "H98": 0.48, "Mo133": 2.63, "Cl136": -0.57}, "gap_eV": {"r²SCAN+rVV10": 3.75, "HSE06-D3(BJ)": 4.74}, "dipole_e_Å": -0.6, "other_bonds_since_the_reactants": "O107–Mo133 formed"}, {"state": "the path's end", "is": "a minimum", "energy_eV": -0.78, "lengths_Å": {"H98–Cl136": 1.29, "Mo133–O97": 1.86, "O97–H98": 3.18, "Mo133–Cl136": 3.35}, "stiff_vibrations_per_cm": [2778], "bonded_neighbours_Å": {"O97": "Al85 1.74, Mo133 1.86", "H98": "Cl136 1.29", "Mo133": "O134 1.69, O135 1.72, O97 1.86, O107 2.25, Cl137 2.35", "Cl136": "H98 1.29"}, "bader_charges_e": {"O97": -1.33, "H98": 0.35, "Mo133": 2.65, "Cl136": -0.35}, "gap_eV": {"r²SCAN+rVV10": 4.13, "HSE06-D3(BJ)": 5.09}, "dipole_e_Å": -0.53, "other_bonds_since_the_reactants": "O107–Mo133 formed"}, {"state": "the surface after the step", "is": "a minimum", "lengths_Å": {"Mo133–O97": 1.84}, "bonded_neighbours_Å": {"O97": "Al85 1.75, Mo133 1.84", "Mo133": "O134 1.68, O135 1.72, O97 1.84, O107 2.44, Cl137 2.30"}, "bader_charges_e": {"O97": -1.32, "Mo133": 2.63}, "gap_eV": {"r²SCAN+rVV10": 4.14, "HSE06-D3(BJ)": 5.08}, "band_edges_from_the_vacuum_eV": {"r²SCAN+rVV10": {"highest_filled": -7.84, "lowest_empty": -3.7}, "HSE06-D3(BJ)": {"highest_filled": -8.45, "lowest_empty": -3.37}}, "dipole_e_Å": -0.47, "other_bonds_since_the_reactants": "O107–Mo133 formed"}, {"state": "the leaving gas", "is": "a molecule of HCl", "lengths_Å": {"H98–Cl136": 1.28}, "stiff_vibrations_per_cm": [2969], "bonded_neighbours_Å": {"H98": "Cl136 1.28", "Cl136": "H98 1.28"}, "bader_charges_e": {"H98": 0.29, "Cl136": -0.29}, "homo_lumo_gap_eV": {"r²SCAN+rVV10": 7.77, "HSE06-D3(BJ)": 8.29}}]}, "structures": {"about": "Positions in Å of the reacting groups and the atoms that hold them, with the vacuum along +z. The slab is periodic in its plane, so two bonded atoms may be printed a cell apart. The minima and saddles are r²SCAN+rVV10's.", "the path's start": "Al85 -2.14 7.31 17.12; O97 -1.78 6.81 18.78; H98 -0.97 7.24 19.13; O107 -4.58 5.28 18.77; Mo133 -2.90 5.79 20.39; O134 -1.74 6.33 21.48; O135 -2.20 4.38 19.70; Cl136 -4.14 7.90 20.16; Cl137 -4.46 4.91 21.80", "the saddle": "Al85 -2.17 7.29 17.17; O97 -2.32 6.81 18.86; H98 -3.04 7.73 19.51; O107 -4.59 5.33 18.80; Mo133 -2.80 5.49 20.23; O134 -1.75 6.02 21.43; O135 -2.11 4.05 19.64; Cl136 -4.04 8.32 20.39; Cl137 -4.49 4.79 21.64", "the path's end": "Al85 -2.17 7.27 17.17; O97 -2.24 6.64 18.78; H98 -3.17 8.03 21.49; O107 -4.55 5.34 18.79; Mo133 -2.78 5.52 20.17; O134 -1.94 6.26 21.45; O135 -1.98 4.05 19.81; Cl136 -4.15 8.51 20.80; Cl137 -4.55 4.83 21.56"}, "run_times": ["search for the step's paths with the learned potential PET-MAD and D3(BJ) (137 atoms): 6,977 s on 16 vCPUs (AMD EPYC).", "first guesses at the step's saddles with the learned potential PET-MAD and D3(BJ) (137 atoms): 530 s on 16 vCPUs (AMD EPYC).", "searches for saddles and their ends with a learned potential, and not DFT, 3 runs (137 atoms): 31 to 449 s each on one shared H100.", "turning groups about their bonds, with no energies: 2 s on 4 vCPUs (AMD EPYC).", "relaxations with a learned potential, and not DFT, 2 runs (135 to 137 atoms): 35 to 45 s each on one shared H100.", "checks of the proposed structures with the learned potential PET-MAD and D3(BJ), 2 runs (137 atoms): 55 to 488 s each on 8 vCPUs (AMD EPYC).", "r²SCAN+rVV10 relaxation in our DFT code, with the learned potential PET-MAD choosing the steps, 10 runs (132 to 137 atoms): 34 to 96 s each on 16 vCPUs (AMD EPYC, Intel Xeon).", "r²SCAN+rVV10 single point in our DFT code, with a search for lower electronic states, 13 runs (132 to 137 atoms): 70 to 162 s each on 16 vCPUs (AMD EPYC, Intel Xeon).", "r²SCAN+rVV10 relaxation of a molecule in our DFT code, with the learned potential PET-MAD choosing the steps, 2 runs (2 to 5 atoms): 14 to 17 s each on 8 vCPUs (AMD EPYC).", "r²SCAN+rVV10 single point of a molecule in our DFT code, with a search for lower electronic states, 2 runs (2 to 5 atoms): 13 to 25 s each on 8 vCPUs (AMD EPYC).", "r²SCAN+rVV10 search for saddles and their ends in our DFT code, with the learned potential PET-MAD choosing the steps (137 atoms): 1,002 s on 16 vCPUs (AMD EPYC).", "search for the lowest product with the learned potential PET-MAD and D3(BJ) (137 atoms): 616 s on 16 vCPUs (AMD EPYC).", "rev-vdW-DF2 single point in our DFT code, with a search for lower electronic states, 2 runs (132 to 135 atoms): 35 to 63 s each on 16 vCPUs (AMD EPYC).", "RPBE single point in our DFT code, with a search for lower electronic states, 2 runs (132 to 135 atoms): 27 to 36 s each on 16 vCPUs (AMD EPYC).", "HSE06-D3(BJ) single point in our DFT code, with a search for lower electronic states, 2 runs (132 to 135 atoms): 14 to 15 s each on one H200.", "ωB97M-V single point in our DFT code, with a search for lower electronic states, 2 runs (132 to 135 atoms): 22 to 26 s each on one H200.", "rev-vdW-DF2 single point of a molecule in our DFT code, with a search for lower electronic states, 2 runs (2 to 5 atoms): 18 s each on 8 vCPUs (AMD EPYC).", "RPBE single point of a molecule in our DFT code, with a search for lower electronic states, 2 runs (2 to 5 atoms): 8 to 9 s each on 8 vCPUs (AMD EPYC, Intel Xeon).", "HSE06-D3(BJ) single point of a molecule in our DFT code, with a search for lower electronic states, 2 runs (2 to 5 atoms): 16 to 19 s each on 8 vCPUs (AMD EPYC, Intel Xeon).", "ωB97M-V single point of a molecule in our DFT code, with a search for lower electronic states, 2 runs (2 to 5 atoms): 39 to 42 s each on 8 vCPUs (AMD EPYC).", "rev-vdW-DF2 single points on 4 structures in our DFT code, with a search for lower electronic states (137 atoms): 271 s on 16 vCPUs (AMD EPYC).", "RPBE single points on 4 structures in our DFT code, with a search for lower electronic states (137 atoms): 137 s on 16 vCPUs (AMD EPYC).", "HSE06-D3(BJ) single points on 4 structures in our DFT code, with a search for lower electronic states (137 atoms): 61 s on one H200.", "ωB97M-V single points on 4 structures in our DFT code, with a search for lower electronic states (137 atoms): 85 s on one H200.", "r²SCAN+rVV10 force constants by finite differences in our DFT code, 5 runs (132 to 137 atoms): 136 to 384 s each on 16 vCPUs (AMD EPYC).", "r²SCAN+rVV10 force constants by finite differences in our DFT code, 2 runs (2 to 5 atoms): 38 to 70 s each on 8 vCPUs (AMD EPYC)."]}